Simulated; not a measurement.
{"formula": "Ba2ZnSc(BO3)3", "space_group": "P-1", "property": "orbital make-up of the electronic states", "method": {"name": "r²SCAN, with Löwdin's projections of the states", "program": "our DFT code", "known_error": "In our tests on 61 crystals, our DFT code and VASP agreed within 0.05 eV on a centre and 1 point on a share nine times in ten, but another choice of orbitals often changes a share by 10 to 60% of itself, and typically moves a centre by 0.1 eV, or by 0.3 for an early metal's d and 0.7 for a metal's p."}, "notes": ["Our DFT code projects the states on free atoms' orbitals, made orthogonal by Löwdin's method, and our own script averages over energy, so counts and shares are approximate.", "A shell's centre is the mean energy of the middle 80% of its filled states, over all its element's atoms, and its marks are the means around their 10% and 90% points. Its count includes its share of the bonds, so a formally empty shell has one too.", "What a shell has below the lowest energy that is counted, as in the 2s bands of N, O and F, is left out, so its count can be short.", "In our tests against measurement (in arXiv:1505.05245 and arXiv:2007.11150), r²SCAN put the d states of Zn and Cd 1.6 to 3.2 eV too high.", "Energies are from the valence-band top, and states are counted down to −12 eV, or −17 for Ba 5p and Zn 3d. A shell may have gaps between its marks, so its centre is a mean and needn't be a level. Weight in a distant band can pull a mark far out, and the centre too.", "The shares of the highest filled and the lowest empty state are means over any states that are degenerate with them. Those within 0.3 eV can differ, since a flatter band nearby can outweigh that state.", "The empty d shell of Ba is projected on for the shares, and not for the counts.", "The d shells of Ba and Sc are wide enough to take in part of the neighbours' states, so their weight in the filled states can be too high.", "These states are calculated without spin–orbit coupling, which would split Ba 5p.", "The remaining notes are on the crystal's structure and ground state.", "The gap in r²SCAN is typically 20 to 30% too narrow, by our tests."], "caution": "Some of these results are doubtful; see the notes after them.", "values": {"filled_shells": {"Ba 5p": {"electrons_per_atom": 5.9, "centre_eV": -10.4, "lower_mark_eV": -10.6, "upper_mark_eV": -9.1}, "Zn 3d": {"electrons_per_atom": 9.9, "centre_eV": -4.2, "lower_mark_eV": -5.4, "upper_mark_eV": -2.2}, "Sc 3d": {"electrons_per_atom": 1.2, "centre_eV": -3.08, "lower_mark_eV": -5.6, "upper_mark_eV": -0.9}, "B 2p": {"electrons_per_atom": 1.0, "centre_eV": -4.22, "lower_mark_eV": -5.5, "upper_mark_eV": -2.8}, "O 2p": {"electrons_per_atom": 5.1, "centre_eV": -2.55, "lower_mark_eV": -5.5, "upper_mark_eV": -0.5}}, "shares_within_0.3_eV_of_the_valence_band_top_percent": {"O 2p": 90, "Zn 3d": 5, "Ba 5d": 2, "Sc 3d": 1, "the rest": 2}, "shares_within_0.3_eV_of_the_conduction_band_bottom_percent": {"Sc 3d": 29, "O 2p": 7, "Ba 5d": 7, "B 2p": 4, "the rest": 54}, "shares_of_the_highest_filled_state_percent": {"O 2p": 88, "Zn 3d": 8, "Ba 5d": 2, "the rest": 2}, "shares_of_the_lowest_empty_state_percent": {"Sc 3d": 8, "O 2p": 5, "B 2p": 3, "Ba 5d": 2, "the rest": 81}}, "structure": {"cell": {"a": 6.434, "b": 8.354, "c": 9.123, "alpha": 112.25, "beta": 103.51, "gamma": 102.35}, "sites": [["Ba", "2i", 0.0511, 0.3689, 0.2645], ["Ba", "2i", 0.2411, 0.9076, 0.2971], ["Zn", "2i", 0.4047, 0.2171, 0.0263], ["Sc", "2i", 0.3172, 0.3277, 0.6549], ["B", "2i", 0.1672, 0.9683, 0.6762], ["B", "2i", 0.2763, 0.521, 0.9852], ["B", "2i", 0.4477, 0.6885, 0.62], ["O", "2i", 0.0137, 0.1767, 0.4548], ["O", "2i", 0.1426, 0.3802, 0.8277], ["O", "2i", 0.1705, 0.0058, 0.8376], ["O", "2i", 0.2776, 0.548, 0.6088], ["O", "2i", 0.3091, 0.6998, 0.0104], ["O", "2i", 0.3273, 0.0759, 0.6454], ["O", "2i", 0.3716, 0.4823, 0.1155], ["O", "2i", 0.3857, 0.1902, 0.2266], ["O", "2i", 0.4559, 0.7055, 0.4767]], "relaxed_in": "r²SCAN", "starting_structure": "a calculated one from the Open Quantum Materials Database"}, "ground_state": {"method": "r²SCAN", "program": "our DFT code", "energy_above_hull_meV_per_atom": 0, "magnetic_order": "none"}, "notes_on_the_results": {"notes": ["The highest energy at which Ba 5p holds most of the states is −10.17 eV, and the next band begins 3.75 eV above that.", "The rest of the states lies in shells that aren't named, such as most elements' outer s, or in no orbital, as between the atoms. At the conduction-band bottom it is so large that the named shells are a poor description. Most metals' empty p shells aren't projected on, so their neighbours' counts and shares take in part of that weight."]}, "run_times": {"this_property": ["Our DFT code, r²SCAN single point with density of states, 2 runs (32 atoms, 80 k-points, 560-point k-mesh for the density of states): 1.8 to 2.0 min each on 16 vCPUs (AMD EPYC).", "Of these, the runs added for the analysis of the shells (methods run: r²SCAN) used 29 vCPU-minutes.", "Of these, the runs added for the analysis of the band edges (methods run: r²SCAN) used 31 vCPU-minutes.", "A calculation may also rest on runs that weren't added for it."]}}